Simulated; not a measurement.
{"formula": "Ni3(BO3)2", "space_group": "Pnnm", "property": "formation and cohesive energy", "units": {"formation energy": "eV per atom", "cohesive energy": "eV per atom"}, "notes": ["The measured volume is a single paper's, mostly at room temperature, and other papers' can differ from it by 1 or 2%.", "These energies are for 0 K, without zero-point motion, and without spin–orbit coupling unless their method names it.", "The starting structure is a measured one from the Crystallography Open Database, with 22 atoms in the primitive cell.", "The ground states with a U are in r²SCAN+U (U = 2.4 eV on Ni) and PBE+U (U = 6.2 eV on Ni).", "Each ground state has the lowest of a few collinear magnetic orders, which needn't be the real crystal's.", "A method without structure_from relaxed the crystal itself. Its time sums all of its runs on this crystal, with any search of magnetic orders. A method with structure_from starts from that ground state, whose runs its time leaves out, and so does one with relaxed_again_from, which then relaxes the crystal by its own method. Runs on elements and free atoms, which many crystals share, are mostly left out too. Machines differ, so like runs' times can differ severalfold. K-points are counted before symmetry."], "notes_on_several_methods": [{"methods": ["B3LYP", "HSE06", "HSE06+D3", "HSEsol", "PBE0", "r²SCAN0", "r²SCANh"], "note": "Elemental Ni's magnetic order and energy are in doubt, since its d orbitals have several states. In our tests in HSE06, a ferromagnet of lower symmetry lay 0.05 eV per atom below the cubic one that was compared."}], "caution": "Some of these results are doubtful; see the notes after them.", "calculated": {"the local density approximation": [{"method": "LDA", "program": "dft", "notes": ["Its PAW files were made for PBE, and in tests two programs' LDA formation energies typically differed by 0.01 eV per atom, and by 0.02 in oxides."], "values": {"formation energy": -1.608}, "volume_above_measured_percent": -6.2, "magnetic_order": "antiferromagnetic", "vCPU_hours": 5.5, "longest_run": "LDA relaxation (44 atoms, 48 k-points, spin-polarised, 9 steps): 3.5 min on 16 vCPUs (Intel Xeon)"}], "GGAs": [{"method": "BLYP", "program": "dft", "values": {"formation energy": -1.54}, "volume_above_measured_percent": 6.3, "magnetic_order": "antiferromagnetic", "vCPU_hours": 4.3, "longest_run": "BLYP relaxation (44 atoms, 96 k-points, spin-polarised, 6 steps): 3.8 min on 16 vCPUs (Intel Xeon)"}, {"method": "PBE", "program": "dft", "values": {"formation energy": -1.414}, "volume_above_measured_percent": 2.4, "magnetic_order": "antiferromagnetic", "vCPU_hours": 4.5, "longest_run": "PBE relaxation (44 atoms, 120 k-points, spin-polarised, 5 steps): 4.6 min on 16 vCPUs (AMD EPYC)"}, {"method": "PBEsol", "program": "dft", "values": {"formation energy": -1.436}, "volume_above_measured_percent": -2.4, "magnetic_order": "antiferromagnetic", "vCPU_hours": 4.2, "longest_run": "PBEsol single point with band energies (44 atoms, 120 k-points, bands at 115 k-points, spin-polarised): 3.5 min on 16 vCPUs (Intel Xeon)"}, {"method": "revPBE", "program": "dft", "values": {"formation energy": -1.303}, "volume_above_measured_percent": 5.2, "magnetic_order": "antiferromagnetic", "vCPU_hours": 4.9, "longest_run": "revPBE relaxation (44 atoms, 96 k-points, spin-polarised, 6 steps): 3.4 min on 16 vCPUs (AMD EPYC)"}, {"method": "RPBE", "program": "dft", "values": {"formation energy": -1.302}, "volume_above_measured_percent": 6.3, "magnetic_order": "antiferromagnetic", "vCPU_hours": 3.7, "longest_run": "RPBE single point (44 atoms, 36 k-points, spin-polarised, light settings): 3.0 min on 4 vCPUs (Intel Xeon)"}], "GGAs with dispersion forces": [{"method": "PBE+D3", "program": "dft", "caution": "Some of these results are doubtful; see the notes after them.", "values": {"formation energy": -1.43}, "volume_above_measured_percent": 0.5, "magnetic_order": "antiferromagnetic", "vCPU_hours": 3.8, "longest_run": "PBE+D3 single point (44 atoms, 36 k-points, spin-polarised, light settings): 2.4 min on 4 vCPUs (AMD EPYC)"}, {"method": "revPBE+D3", "program": "dft", "caution": "Some of these results are doubtful; see the notes after them.", "values": {"formation energy": -1.338}, "volume_above_measured_percent": 1.1, "magnetic_order": "antiferromagnetic", "vCPU_hours": 4.0, "longest_run": "revPBE+D3 single point (44 atoms, 36 k-points, spin-polarised, light settings): 3.0 min on 4 vCPUs (Intel Xeon)"}], "meta-GGAs": [{"method": "r²SCAN", "program": "dft", "values": {"formation energy": -1.813, "cohesive energy": 5.76}, "volume_above_measured_percent": -0.4, "magnetic_order": "antiferromagnetic", "vCPU_hours": 4.2, "longest_run": "r²SCAN relaxation (44 atoms, 120 k-points, spin-polarised, 4 steps): 3.6 min on 16 vCPUs (Intel Xeon)"}, {"method": "r²SCAN+D3", "program": "dft", "caution": "Some of these results are doubtful; see the notes after them.", "values": {"formation energy": -1.822}, "volume_above_measured_percent": -1.2, "magnetic_order": "antiferromagnetic", "vCPU_hours": 4.4, "longest_run": "r²SCAN+D3 relaxation (44 atoms, 120 k-points, spin-polarised, 4 steps): 2.0 min on 16 vCPUs (AMD EPYC)"}, {"method": "r²SCAN+D4", "program": "dft", "values": {"formation energy": -1.845}, "volume_above_measured_percent": -0.6, "magnetic_order": "antiferromagnetic", "vCPU_hours": 4.1, "longest_run": "r²SCAN+D4 relaxation (44 atoms, 120 k-points, spin-polarised, 7 steps): 3.3 min on 16 vCPUs (AMD EPYC)"}, {"method": "r²SCAN+rVV10", "program": "dft", "values": {"formation energy": -1.85, "cohesive energy": 5.89}, "volume_above_measured_percent": -1.4, "magnetic_order": "antiferromagnetic", "vCPU_hours": 5.2, "longest_run": "r²SCAN+rVV10 relaxation (44 atoms, 120 k-points, spin-polarised, 4 steps): 3.6 min on 16 vCPUs (AMD EPYC)"}], "functionals with a Hubbard U": [{"method": "PBE+U", "program": "dft", "is_fitted_to_such_measurements": true, "notes": ["The reference energies of O₂, F₂, Cl₂ and each metal with a U, and most values of U, were fitted to measured formation enthalpies, which may have included this crystal's."], "values": {"formation energy": -1.901}, "volume_above_measured_percent": 5.1, "magnetic_order": "antiferromagnetic", "vCPU_hours": 2.9, "longest_run": "PBE+U single point (44 atoms, 16 k-points, spin-polarised, light settings): 1.7 min on 4 vCPUs (AMD EPYC)"}, {"method": "r²SCAN+U", "program": "dft", "is_fitted_to_such_measurements": true, "notes": ["The reference energies of O₂, F₂, Cl₂ and each metal with a U, and most values of U, were fitted to measured formation enthalpies, which may have included this crystal's."], "values": {"formation energy": -1.902}, "volume_above_measured_percent": 0.6, "magnetic_order": "antiferromagnetic", "vCPU_hours": 2.3, "H100_GPU_hours": 0.018, "longest_run": "r²SCAN+U single point with band energies (44 atoms, 120 k-points, bands at 40 k-points, spin-polarised): 89 s on 16 vCPUs (AMD EPYC)"}], "hybrid functionals": [{"method": "B3LYP", "program": "dft", "values": {"formation energy": -2.01}, "volume_above_measured_percent": 3.2, "magnetic_order": "antiferromagnetic", "vCPU_hours": 31, "longest_run": "B3LYP relaxation (44 atoms, 24 k-points, spin-polarised, 6 steps): 20 min on 32 vCPUs (AMD EPYC)"}, {"method": "HSE06", "program": "dft", "values": {"formation energy": -1.974}, "volume_above_measured_percent": 0.3, "magnetic_order": "antiferromagnetic", "vCPU_hours": 35, "longest_run": "HSE06 relaxation (44 atoms, 24 k-points, spin-polarised, 5 steps): 20 min on 32 vCPUs (AMD EPYC)", "notes_on_the_results": {"notes": ["Its formation energy is from fcc Ni (space group Fm-3m, antiferromagnetic in the lowest state that our search found in HSE06, unlike the real metal), α-rhombohedral B (space group R-3m) and O₂ molecules."]}}, {"method": "HSE06+D3", "program": "dft", "caution": "Some of these results are doubtful; see the notes after them.", "values": {"formation energy": -1.973}, "volume_above_measured_percent": -1.4, "magnetic_order": "antiferromagnetic", "vCPU_hours": 27, "longest_run": "HSE06+D3 relaxation (44 atoms, 24 k-points, spin-polarised, 5 steps): 16 min on 32 vCPUs (AMD EPYC)"}, {"method": "HSEsol", "program": "dft", "values": {"formation energy": -1.996}, "volume_above_measured_percent": -2.9, "magnetic_order": "antiferromagnetic", "vCPU_hours": 28, "longest_run": "HSEsol relaxation (44 atoms, 24 k-points, spin-polarised, 5 steps): 16 min on 32 vCPUs (AMD EPYC)"}, {"method": "PBE0", "program": "dft", "values": {"formation energy": -1.984}, "volume_above_measured_percent": 0.2, "magnetic_order": "antiferromagnetic", "vCPU_hours": 31, "longest_run": "PBE0 relaxation (44 atoms, 24 k-points, spin-polarised, 5 steps): 18 min on 32 vCPUs (AMD EPYC)", "notes_on_the_results": {"notes": ["Its formation energy is from fcc Ni (space group Fm-3m, antiferromagnetic in the lowest state that our search found in PBE0, unlike the real metal), α-rhombohedral B (space group R-3m) and O₂ molecules."]}}, {"method": "r²SCAN0", "program": "dft", "values": {"formation energy": -2.26}, "volume_above_measured_percent": -1.2, "magnetic_order": "antiferromagnetic", "vCPU_hours": 30, "longest_run": "r²SCAN0 relaxation (44 atoms, 24 k-points, spin-polarised, 5 steps): 14 min on 32 vCPUs (AMD EPYC)", "notes_on_the_results": {"notes": ["Its formation energy is from fcc Ni (space group Fm-3m, antiferromagnetic in the lowest state that our search found in r²SCAN0, unlike the real metal), α-rhombohedral B (space group R-3m) and O₂ molecules."]}}, {"method": "r²SCANh", "program": "dft", "values": {"formation energy": -2.01}, "volume_above_measured_percent": -0.8, "magnetic_order": "antiferromagnetic", "vCPU_hours": 28, "longest_run": "r²SCANh single point with band energies (44 atoms, 24 k-points, bands at 5 k-points, spin-polarised): 13 min on 32 vCPUs (Intel Xeon)"}]}, "notes_on_the_results": {"notes_on_several_methods": [{"methods": ["PBE+D3", "revPBE+D3", "r²SCAN+D3", "HSE06+D3"], "note": "D3's coefficients change steeply with this crystal's size, which may have given it a false cell, energy, modulus or magnetic order."}]}}